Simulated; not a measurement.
{"formula": "Rh2VSn", "space_group": "I4/mmm", "property": "surface energy and work function", "of": {"face": "(0 0 1)", "terminations": ["VSn, with 2 Rh at 1.79 Å beneath it as cut", "2 Rh, with VSn at 1.79 Å beneath it as cut"]}, "method": {"name": "r²SCAN on a slab", "program": "dft", "known_error": "In our r²SCAN tests on four faces of Fe and Ni, work functions were 0.25 to 1.0 eV too low, and Fe's mean surface energy matched measurement; other magnets' are untested."}, "notes": ["Those differ slightly, which adds to the error of any difference between the runs, and can by itself fail a check.", "The slab was started in the crystal's magnetic order, and no other was tried at the face.", "The surface stress is rough: in our test on one face of a metal, it went from 0.8 to 1.9 N/m with the mesh and the thickness.", "The moments are sizes, for each element's outermost atoms, however deep those lie. Each is within a sphere whose radius is about 0.4 of its atom's shortest bond, so a change in that bond at the face changes the value by that alone.", "The cut breaks 23.6 Rh–Sn (2.73 Å) and 23.6 Rh–V (2.73 Å) bonds per nm², for the two new faces together.", "The slab's two sides differ, so its energy and stress are their means, and any pair of numbers is in the order of the terminations.", "The slab is bare and stoichiometric. A learned potential (PET-OMat) chose its cut and starting positions, from which r²SCAN relaxed it, with its middle held. A reconstruction may have been missed, and no other thickness was tried.", "The values leave out spin–orbit coupling.", "The remaining notes are on the crystal's structure and ground state.", "r²SCAN can give a metal moments that are too large, or that the real one lacks, and can choose the wrong order."], "caution": "The crystal's structure or ground state is in some doubt; see the notes after the results.", "values": {"mean_surface_energy_J_per_m2": 2.02, "work_function_eV": [4.28, 4.52], "mean_tensile_surface_stress_averaged_over_directions_N_per_m": 2.8, "outer_atoms_move_out_from_slab_middle_A": [{"V": -0.07, "Sn": 0.07}, {"Rh": -0.17}], "moment_within_spheres_of_topmost_atoms_μB": [{"V": 2.25}, {"V": 1.05}], "their_moment_within_spheres_in_the_crystal_μB": [{"V": 1.8}, {"V": 1.8}]}, "structure": {"cell": {"a": 4.121, "c": 7.176}, "sites": [["Rh", "4d", 0, 0.5, 0.25], ["V", "2a", 0, 0, 0], ["Sn", "2b", 0, 0, 0.5]], "relaxed_in": "r²SCAN", "starting_structure": "a measured one from the Crystallography Open Database", "slab": {"atoms": 32, "thickness_A": 14.4, "surface_cell": {"a": 5.83, "b": 5.83, "gamma": 90.0}}}, "ground_state": {"method": "r²SCAN", "program": "dft", "energy_above_hull_meV_per_atom": 0, "magnetic_order": "antiferromagnetic"}, "notes_on_the_results": {"notes": ["Another cut of this face gives 2.11 J/m².", "The remaining notes are on the crystal's structure and ground state.", "Learned potentials relaxed some other structures of this formula and put them higher, and DFT didn't calculate them, so one may still be lower."]}, "run_times": {"this_property": ["The learned potential PET-OMat, first guess at the structure, which DFT may not use (16 atoms): 8 s on 4 vCPUs (AMD EPYC).", "The learned potential PET-OMat, screening and relaxations of candidate slabs, 3 runs (at most 96 atoms): from 30 s (1 face) to 2.1 min (9 faces) on 16 vCPUs, summing to 3.5 min.", "r²SCAN relaxation in a fixed cell, 4 runs (spin-polarised, cell with vacuum): from 1.8 min (32 atoms, 49 k-points, 5 steps) to 7.9 min (80 atoms, 14 k-points, 6 steps) on 16 vCPUs (AMD EPYC), summing to 21 min.", "r²SCAN single point, 8 runs (spin-polarised): from 34 s (16 atoms, 10×10×10 k-mesh) to 4.8 min (48 atoms, 49 k-points, cell with vacuum) on 16 vCPUs (AMD EPYC), summing to 26 min.", "r²SCAN relaxation in a fixed cell, with its SCF unconverged (32 atoms, 49 k-points, spin-polarised, cell with vacuum, 5 steps): 49 min on 16 vCPUs (AMD EPYC).", "r²SCAN relaxation in a fixed cell (32 atoms, 49 k-points, spin-polarised, cell with vacuum, 9 steps): 75 min on 32 vCPUs (AMD EPYC).", "Together these used 67 vCPU-hours.", "These runs were for 5 cuts of its faces together."]}}